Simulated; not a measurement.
{"formula": "Li2Co(CO3)2·4H2O", "space_group": "C2/c", "property": "orbital make-up of the electronic states", "method": {"name": "r²SCAN+U+rVV10 (U = 2.3 eV on Co), with Löwdin's projections of the states", "program": "our DFT code", "known_error": "In our tests on eleven compounds of Cr to Ni, VASP's U, which acts on other orbitals than our DFT code's, gave the d states 1 to 9 points more of the valence edge, in one made the lowest empty state another band's, and moved the d states' centre up by up to 0.4 eV and the anion's p down by up to 0.6 in the five where those were compared, while another choice of orbitals often changes a share by 10 to 60% of itself."}, "notes": ["Our DFT code projects the states on free atoms' orbitals, made orthogonal by Löwdin's method, and our own script averages over energy, so counts and shares are approximate.", "A shell's centre is the mean energy of the middle 80% of its filled states, over all its element's atoms, and its marks are the means around their 10% and 90% points. Its count includes its share of the bonds, so a formally empty shell has one too.", "What a shell has below the lowest energy that is counted, as in the 2s bands of N, O and F, is left out, so its count can be short.", "Energies are from the valence-band top, and states are counted down to −12 eV. A shell may have gaps between its marks, so its centre is a mean and needn't be a level. Weight in a distant band can pull a mark far out, and the centre too.", "The U lowers the filled states of the shell that it acts on and raises the empty ones, so these figures depend on its size.", "The shares of the highest filled and the lowest empty state are means over any states that are degenerate with them. Those within 0.3 eV can differ, since a flatter band nearby can outweigh that state.", "The rest of the states lies in shells that aren't named, such as most elements' outer s, or in no orbital, as between the atoms. Most metals' empty p shells aren't projected on, so their neighbours' counts and shares take in part of that weight.", "The remaining notes are on the crystal's structure and ground state.", "In our tests on oxides, the gap in r²SCAN with a U missed measured ones by 0.5 eV on average, and was about as often too wide as too narrow.", "r²SCAN+U+rVV10 can choose the wrong magnetic order, or give one to a crystal that really has none."], "caution": "The crystal's structure or ground state is in some doubt; see the notes after the results.", "structure": {"cell": {"a": 8.457, "b": 6.553, "c": 14.097, "beta": 103.74}, "sites": [["Li", "8f", 0.0752, 0.1722, 0.4568], ["Co", "4e", 0, 0.447, 0.25], ["H", "8f", 0.0588, 0.1848, 0.8874], ["H", "8f", 0.1267, 0.1661, 0.6319], ["H", "8f", 0.1603, 0.4693, 0.0509], ["H", "8f", 0.1938, 0.4597, 0.9459], ["C", "8f", 0.2146, 0.2332, 0.2021], ["O", "8f", 0.0257, 0.1165, 0.5876], ["O", "8f", 0.0991, 0.3271, 0.1401], ["O", "8f", 0.1668, 0.3478, 0.8273], ["O", "8f", 0.2, 0.451, 0.5022], ["O", "8f", 0.2055, 0.229, 0.2908]], "relaxed_in": "r²SCAN+U+rVV10 (U = 2.3 eV on Co)", "starting_structure": "a calculated one from the Materials Project"}, "values": {"filled_shells": {"Co 3d": {"electrons_per_atom": 7.2, "centre_eV": -2.16, "lower_mark_eV": -4.8, "upper_mark_eV": -0.2}, "H 1s": {"electrons_per_atom": 0.4, "centre_eV": -7.42, "lower_mark_eV": -8.8, "upper_mark_eV": -4.6}, "C 2p": {"electrons_per_atom": 1.4, "centre_eV": -6.33, "lower_mark_eV": -7.6, "upper_mark_eV": -4.9}, "O 2p": {"electrons_per_atom": 4.9, "centre_eV": -3.89, "lower_mark_eV": -7.9, "upper_mark_eV": -1.3}}, "shares_within_0.3_eV_of_the_valence_band_top_percent": {"O 2p": 56, "Co 3d": 42, "the rest": 1}, "shares_within_0.3_eV_of_the_conduction_band_bottom_percent": {"Co 3d": 92, "O 2p": 4, "C 2p": 1, "the rest": 3}, "shares_of_the_highest_filled_state_percent": {"O 2p": 52, "Co 3d": 47, "the rest": 1}, "shares_of_the_lowest_empty_state_percent": {"Co 3d": 92, "O 2p": 4, "C 2p": 1, "the rest": 3}}, "ground_state": {"method": "r²SCAN+U+rVV10", "program": "our DFT code", "energy_above_hull_meV_per_atom": 9, "magnetic_order": "antiferromagnetic"}, "notes_on_the_results": {"notes": ["The remaining notes are on the crystal's structure and ground state.", "The electrons with a U may settle in several states, and this is the lowest that a search found in this cell."]}, "run_times": {"this_property": ["Our DFT code, r²SCAN+U+rVV10 single point with density of states (92 atoms, 48 k-points, 567-point k-mesh for the density of states, spin-polarised): 13 min on 16 vCPUs (Intel Xeon)."]}}